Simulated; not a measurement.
{"formula": "Y2Mg2Ag", "space_group": "I4/mmm", "property": "relaxed structure and formation energy", "method": {"name": "r²SCAN", "program": "dft", "known_error": "On alloys and other crystals with few anions or none in our tests, it missed measured formation enthalpies by 0.05 eV per atom and volumes by 1.5% on average. Its competing phases and elements may have used any of our builds. Put on one zero, their energies agreed within 0.13 meV per atom in nine of ten, but about one magnetic run in fifty ended in another state."}, "notes": ["A learned potential took the relaxation's first steps, and DFT finished it. No distortion of lower symmetry was looked for, except any that an order of spins or orbitals brings, so the crystal may be unstable against one.", "The hull is built from a list of measured and predicted phases of these elements, in the same method. Most of those were relaxed by a learned potential and then loosely by DFT, which in a few left the potential's cell as it was.", "In our tests the cohesive energies of 22 transition metals missed by 0.4 eV per atom on average, and a compound carries its elements' errors in proportion.", "The states at the Fermi level are averaged over about 0.1 eV.", "The formation energy is relative to hcp Y (ferromagnetic in r²SCAN, unlike the real metal; the moments lower that metal by about 40 meV per Y atom), hcp Mg and fcc Ag.", "Our list of phases has no other structure of this formula, so none was compared."], "values": {"formation_energy_eV_per_atom": -0.167, "energy_above_hull_meV_per_atom": 48, "cohesive_energy_eV_per_atom": 3.07, "band_gap_eV": 0.0, "states_at_fermi_level_per_eV_per_atom": 0.55, "unenhanced_sommerfeld_coefficient_mJ_per_K2_per_mol_of_atoms": 1.3, "density_g_per_cm3": 4.38, "volume_Å3_per_atom": 25.37, "magnetic_order": "none", "dimensions_of_bonding": 3, "is_polar": false, "nearest_neighbours_Å": {"Mg–Mg": 3.06, "Y–Ag": 3.11}, "neighbours": {"Y": "4 Ag at 3.11 Å, 4 Mg at 3.40 Å and 5 Y (1 at 3.56 and 4 at 3.61 Å)", "Mg": "8 Mg (4 at 3.06 and 4 at 3.61 Å) and 4 Y at 3.40 Å", "Ag": "8 Y at 3.11 Å and 4 Ag at 3.61 Å"}, "lowest_mixture_of_other_formulas": [{"formula": "YMgAg", "space_group": "P-62m", "share_of_atoms": 0.6, "formation_energy_eV_per_atom": -0.284, "structure_is_from": "the Materials Project"}, {"formula": "YMg", "space_group": "Pm-3m", "share_of_atoms": 0.4, "formation_energy_eV_per_atom": -0.112, "structure_is_from": "the Materials Project"}], "energy_above_that_mixture_meV_per_atom": 48}, "structure": {"cell": {"a": 3.613, "c": 19.429}, "sites": [["Y", "4e", 0, 0, 0.4084], ["Mg", "4e", 0, 0, 0.2068], ["Ag", "2a", 0, 0, 0]], "relaxed_in": "r²SCAN", "before_relaxation": {"source": "a calculated one from the Alexandria database", "space_group": "I4/mmm", "cell": {"a": 3.615, "c": 19.557}, "sites": [["Y", "4e", 0, 0, 0.4075], ["Mg", "4e", 0, 0, 0.2058], ["Ag", "2a", 0, 0, 0]]}}, "notes_on_the_results": {"notes": ["No lower state came from starting with parallel or opposed spins."]}, "run_times": {"relaxation_and_ground_state": ["The learned potential PET-MAD, first guess at the structure, which DFT may not use (5 atoms): 10 s on 4 vCPUs (Intel Xeon).", "r²SCAN single point, 11 runs: from 6 s (5 atoms, 675 k-points) to 24 s (10 atoms, 128 k-points, spin-polarised, light settings) on 4 vCPUs (AMD EPYC), summing to 2.3 min.", "r²SCAN single point (10 atoms, 196 k-points, spin-polarised, light settings): 6 s on 16 vCPUs (AMD EPYC).", "r²SCAN relaxation, 2 runs (5 atoms): 14 s (675 k-points, 4 steps) and 15 s (288 k-points, 5 steps) on 4 vCPUs (AMD EPYC).", "r²SCAN single point with band energies (5 atoms, 400 k-points, bands at 157 k-points): 17 s on 4 vCPUs (AMD EPYC).", "Together these used 14 vCPU-minutes."]}}